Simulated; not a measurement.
{"formula": "Na2Al2SnS6", "space_group": "C2/m", "property": "refractive index and optical absorption", "method": {"name": "r²SCAN by independent particles, moved to HSE06's gap, without excitons, local fields, phonons or spin–orbit coupling", "program": "dft", "known_error": "In our tests on 54 crystals with direct gaps over 1.2 eV, it missed the refractive index measured below the gap by 3% on average, while Abbe numbers were about a quarter too high, and absorption near the edge was often only half the measured."}, "notes": ["The onsets share the error of HSE06's gap. In our tests on 150 semiconductors to which it gave 1 to 4 eV, HSE06 missed the measured gap by 0.3 eV on average, and was up to about 1 eV too narrow in ionic ones.", "Coordinates of k are in the reciprocal axes of the conventional cell.", "The remaining notes are on the crystal's structure and ground state.", "The gap in r²SCAN is typically 20 to 30% too narrow, by our tests."], "caution": "Some of these results are doubtful; see the notes after them.", "values": {"refractive_index_at_long_wavelengths": 2.29, "electronic_permittivity": 5.26, "refractive_index_at_589_nm": 2.4, "refractive_index_at_589_nm_by_polarisation": {"perpendicular to the ab plane": 2.26, "along b": 2.46, "along a": 2.46}, "birefringence_at_long_wavelengths": 0.161, "birefringence_at_589_nm": 0.201, "abbe_number": 16, "onset_of_direct_absorption_at_1_per_μm_eV": 3.29, "onset_above_band_gap_eV": 0.66, "onset_of_direct_absorption_at_10_per_μm_eV": 3.55, "direct_absorption_at_589_nm_per_μm": 0, "efficiency_of_an_ideal_solar_cell_0.5_μm_thick_by_direct_absorption_percent": 2.8}, "structure": {"cell": {"a": 6.175, "b": 10.771, "c": 7.042, "beta": 106.55}, "sites": [["Na", "4g", 0, 0.1632, 0], ["Al", "4h", 0, 0.331, 0.5], ["Sn", "2c", 0, 0, 0.5], ["S", "4i", 0.2799, 0, 0.2982], ["S", "8j", 0.2381, 0.174, 0.7036]], "relaxed_in": "r²SCAN", "starting_structure": "a calculated one from the Alexandria database"}, "ground_state": {"method": "r²SCAN", "program": "dft", "energy_above_hull_meV_per_atom": 18, "magnetic_order": "none"}, "notes_on_the_results": {"notes": ["Every transition is moved up by 0.54 eV, which makes the least direct gap 2.85 eV, as in HSE06. The band gap in HSE06 is 2.63 eV, and without phonons nothing is absorbed between the two.", "The transition across r²SCAN's least direct gap, at the zone-boundary point k = (0, 1, 0), is forbidden or nearly so: its Kane energy 2|p|²/m is under 0.01 eV. The first transition at that point whose mean Kane energy is 1 eV or more lies 1.83 eV higher.", "Direct absorption that is under 1 per μm, but can still matter in a thick piece, begins at the least direct gap of 2.85 eV.", "Some polarisation reaches 1 per μm at 3.03 eV, but from 3.05 to 3.24 eV none does, and only at 3.47 eV do they all. The first polarisation lies at 3° from a and the last nearly perpendicular to the ab plane, 82° apart. In between, the strongest absorption falls back to 0.72 per μm, at 3.14 eV.", "Up to 10 eV, the mean ε₂, smoothed by 0.1 eV, has peaks of 1.7 at 3.7 eV, 4.1 at 5.0 eV, 13 at 6.6 eV and 9.6 at 8.4 eV.", "Sunlight (AM1.5G) offers 4.7 mA/cm² above the band gap of 2.63 eV, of which a film 500 nm thick on a mirror, with no reflection at its front, absorbs 1.3 by direct transitions. With only the radiative loss of a perfect absorber with that gap, a film's efficiency would be 2.8%.", "A weaker band lies below the main absorption, and the onset at 1 per μm may be either's."]}, "run_times": {"this_property": ["HSE06 single point with band energies (11 atoms, 45 k-points, bands at 9 k-points): 6 s on 16 vCPUs (AMD EPYC).", "r²SCAN single point with independent-particle optics (11 atoms, 80 k-points, 81 bands, k·p interpolation between the k-points): 23 s on 4 vCPUs (AMD EPYC).", "r²SCAN single point with independent-particle optics (11 atoms, 80 k-points, 1 k-point for the optics, 19 empty bands): 7 s on 4 vCPUs (AMD EPYC).", "Together these used 3.6 vCPU-minutes."]}}